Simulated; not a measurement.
{"material": "amorphous Sn₃₂Zn₂₉Ga₂₅In₁₄ oxide", "family": "amorphous oxide semiconductors", "design": {"base": "Sn", "second": "Zn", "second_percent": 29, "third": "Ga", "third_percent": 25, "fourth": "In", "fourth_percent": 14}, "nominal_atomic_percent": {"Ga": 9.94, "In": 5.57, "O": 60.24, "Sn": 12.72, "Zn": 11.53}, "method": "One cell of this glass, which learned potentials quenched from the melt and DFT then relaxed. One cell's values scatter about the glass's. Springs kept the hot anions from pairing. So fast a quench leaves more disorder than a real glass has, and the composition may really crystallise or unmix. VASP then calculated the cells in r²SCAN+rVV10 at one k-point, without spin. A cell counts as relaxed if no force is over 0.15 eV/Å. A learned potential proposes how the ions follow a strain or a field, and directions in which it slides are pinned. That can leave one cell's modulus a fifth too high. The moduli are Voigt's averages, an upper bound. Neighbours are counted within 1.32 times the cation's usual distance to its three nearest anions, and their means are over the cations. The mean bond length averages each kind of bond's median. The formation energy is from the elements' crystals and molecules, whose runs had their own cutoff and k-meshes, with no correction. The electrons' responses are plain r²SCAN's. ε∞ is from our DFT code, by perturbation theory on a 3×3×3 mesh, with the cells as VASP had relaxed them. The ions' part of κ is VASP's, with Born charges from a finite field at one k-point. The spectrum is VASP's, of independent electrons on a 3×3×3 mesh, with the empty bands raised by HSE06's shift. Tauc's line is fitted where α is 30,000 to 200,000 per cm, and no gap is given where it ends well below the cells' lowest transitions. The index is at 633 nm, from our DFT code's ε∞, with that spectrum's dispersion.", "check_against_measurements": {"summary": "Against measurements on dense films and bulk glasses of oxides and oxynitrides, this method's mean error, and its root-mean-square error in a change, were: density 1% low and 5% (45 cases); Young's modulus 18% low and 21% (29 cases); index 1% high and 3% (34 cases); dielectric constant κ 3% low and 37% (76 cases); Tauc gap 13% low and 23% (31 cases, and 1 with no value). Over amorphous materials of all sorts, they were 1% high and 2% for 50 bond lengths, and 1% high and 13% for 53 coordination numbers. No formation energy or thermal conductivity was compared. Those cases had ε∞ from VASP's finite field at one k-point, so the index and κ with our DFT code's ε∞ haven't been compared with measurements.", "properties": {"density": {"bar": "met", "least_change_taken_as_resolved": "12%"}, "Young's modulus": {"bar": "missed, with an error in a change of 21% (23% among films), against a bar of 11% and 64% for predicting no change", "least_change_taken_as_resolved": "26%"}, "refractive index": {"bar": "missed, with an error in a change of 4.1% among films, against a bar of 3.5% and 19% for predicting no change", "least_change_taken_as_resolved": "7%"}, "dielectric constant κ": {"bar": "missed, with an error in a change of 37% (45% among films), against a bar of 15% and 90% for predicting no change", "least_change_taken_as_resolved": "57%"}, "mean bond length": {"bar": "missed, with an error in a change of 2.7% among films, against a bar of 2% and 22% for predicting no change", "least_change_taken_as_resolved": "4%"}, "mean coordination number": {"bar": "missed, with an error in a change of 13% (15% among films), against a bar of 10% and 69% for predicting no change", "least_change_taken_as_resolved": "17%"}}}, "atoms_in_the_cell": {"Ga": 10, "In": 6, "O": 62, "Sn": 13, "Zn": 12}, "density_g_per_cm3": 5.953, "youngs_modulus_gpa": 101.049, "mean_coordination": 4.902, "mean_bond_length_angstrom": 2.014, "formation_energy_ev_per_atom": -1.753, "static_dielectric_constant": 13.859, "refractive_index": 2.085, "bulk_modulus_gpa": 94.528, "shear_modulus_gpa": 38.223, "electronic_dielectric_constant": 4.112, "hse06_gap_between_levels_at_gamma_ev": 2.234, "failures": [], "structure_from_the_learned_potential": {"cubic_cell_side_angstrom": 10.985, "positions_angstrom": {"Ga": [[8.523, 2.806, 0.629], [10.193, 9.981, 4.495], [7.548, 9.903, 2.778], [1.279, 5.089, 3.752], [1.957, 10.852, 7.948], [10.62, 5.285, 0.994], [0.412, 8.074, 2.515], [6.969, 1.279, 9.412], [10.759, 7.215, 5.61], [2.797, 5.209, 6.572]], "In": [[6.039, 5.237, 6.189], [5.421, 0.875, 1.503], [4.174, 8.543, 4.614], [4.035, 2.262, 7.387], [1.64, 2.973, 1.416], [9.04, 4.771, 5.296]], "O": [[10.603, 7.164, 1.063], [3.686, 2.949, 0.713], [2.009, 8.303, 1.035], [1.756, 9.248, 9.015], [5.862, 10.512, 2.962], [10.342, 8.163, 4.097], [5.73, 5.676, 9.895], [0.442, 9.942, 2.619], [7.611, 2.923, 9.983], [8.923, 4.616, 0.778], [6.327, 7.107, 6.964], [3.166, 7.06, 5.778], [1.397, 1.552, 10.648], [3.53, 0.573, 8.594], [2.898, 6.187, 8.172], [3.304, 3.341, 9.194], [7.266, 2.119, 1.719], [8.146, 10.23, 1.081], [8.494, 5.685, 9.278], [9.994, 1.742, 0.781], [5.496, 1.085, 10.442], [6.454, 5.157, 1.774], [1.977, 1.659, 6.732], [10.788, 10.168, 10.944], [2.149, 1.962, 3.374], [2.296, 4.215, 5.092], [3.53, 0.129, 0.887], [0.514, 6.601, 9.464], [0.14, 0.311, 8.093], [6.73, 9.095, 8.973], [7.579, 7.654, 0.461], [0.249, 4.279, 2.448], [7.046, 1.775, 4.708], [8.989, 10.983, 3.475], [9.873, 2.772, 5.772], [4.082, 1.507, 5.313], [10.144, 2.674, 8.767], [8.977, 9.522, 6.019], [4.379, 4.227, 6.846], [10.977, 5.518, 5.024], [9.187, 6.762, 6.542], [5.04, 2.333, 2.893], [7.39, 6.082, 4.718], [0.722, 4.247, 10.881], [5.78, 9.554, 5.679], [4.613, 7.376, 2.878], [1.176, 4.362, 7.567], [2.904, 4.666, 2.622], [1.661, 6.874, 3.202], [0.277, 0.252, 5.215], [2.639, 10.006, 6.436], [8.598, 3.664, 3.585], [3.069, 10.055, 3.741], [4.308, 8.607, 8.235], [7.47, 8.327, 3.667], [8.53, 0.244, 9.533], [5.354, 4.385, 4.357], [0.593, 8.158, 6.898], [7.668, 4.029, 6.874], [6.13, 1.226, 7.717], [9.729, 8.58, 9.216], [3.089, 5.832, 10.965]], "Sn": [[2.576, 8.102, 7.474], [2.229, 0.473, 4.907], [3.681, 3.234, 3.976], [10.526, 0.987, 9.949], [1.835, 5.017, 9.434], [3.116, 6.6, 1.798], [7.608, 8.009, 5.697], [8.136, 9.254, 10.318], [0.281, 2.583, 7.115], [0.596, 8.371, 10.435], [6.683, 3.495, 3.089], [7.41, 5.762, 10.97], [3.404, 1.467, 10.374]], "Zn": [[8.594, 3.914, 8.636], [2.311, 10.153, 1.902], [9.787, 6.757, 8.441], [9.992, 10.91, 1.65], [4.461, 4.407, 10.614], [5.634, 7.357, 8.842], [6.538, 6.72, 2.957], [5.669, 0.394, 4.7], [9.0, 1.818, 4.232], [5.519, 9.977, 7.666], [10.192, 9.599, 7.546], [7.205, 2.223, 6.493]]}}, "structure_relaxed_by_dft": {"cubic_cell_side_angstrom": 10.949, "positions_angstrom": {"Ga": [[8.523, 2.817, 0.641], [10.147, 9.965, 4.505], [7.508, 9.849, 2.775], [1.29, 5.063, 3.731], [1.966, 10.825, 7.941], [10.6, 5.282, 0.973], [0.444, 8.09, 2.5], [6.962, 1.307, 9.357], [10.745, 7.184, 5.578], [2.782, 5.181, 6.535]], "In": [[5.993, 5.227, 6.175], [5.494, 0.796, 1.477], [4.2, 8.514, 4.579], [4.044, 2.248, 7.348], [1.526, 2.877, 1.383], [8.997, 4.768, 5.28]], "O": [[10.571, 7.159, 1.063], [3.568, 2.947, 0.731], [2.004, 8.289, 1.021], [1.736, 9.218, 8.999], [5.803, 10.425, 3.001], [10.333, 8.16, 4.08], [5.687, 5.681, 9.908], [0.459, 9.966, 2.598], [7.605, 2.944, 9.958], [8.891, 4.629, 0.802], [6.304, 7.086, 6.977], [3.184, 7.022, 5.746], [1.4, 1.436, 10.581], [3.572, 0.555, 8.564], [2.87, 6.168, 8.141], [3.286, 3.323, 9.162], [7.294, 2.078, 1.735], [7.984, 10.285, 1.057], [8.461, 5.686, 9.259], [10.024, 1.766, 0.796], [5.497, 1.179, 10.405], [6.415, 5.114, 1.758], [1.984, 1.644, 6.734], [10.606, 10.09, 10.91], [2.115, 1.912, 3.329], [2.283, 4.143, 5.071], [3.591, 0.082, 0.851], [0.492, 6.555, 9.446], [0.133, 0.304, 8.056], [6.697, 9.099, 8.989], [7.6, 7.645, 0.492], [0.247, 4.257, 2.43], [7.028, 1.781, 4.68], [8.947, 10.946, 3.455], [9.772, 2.735, 5.784], [4.058, 1.49, 5.274], [10.117, 2.662, 8.737], [8.929, 9.517, 6.007], [4.362, 4.212, 6.85], [10.944, 5.479, 5.006], [9.155, 6.75, 6.497], [5.022, 2.288, 2.823], [7.332, 6.059, 4.712], [0.687, 4.192, 10.817], [5.785, 9.512, 5.686], [4.633, 7.367, 2.833], [1.153, 4.335, 7.528], [2.913, 4.676, 2.621], [1.668, 6.864, 3.201], [0.264, 0.292, 5.206], [2.632, 9.971, 6.415], [8.578, 3.674, 3.561], [3.018, 9.972, 3.732], [4.28, 8.598, 8.242], [7.49, 8.275, 3.657], [8.513, 0.267, 9.482], [5.323, 4.33, 4.35], [0.6, 8.128, 6.877], [7.639, 4.046, 6.862], [6.136, 1.222, 7.654], [9.685, 8.536, 9.153], [3.044, 5.822, 10.924]], "Sn": [[2.578, 8.073, 7.446], [2.22, 0.455, 4.883], [3.659, 3.196, 3.9], [10.476, 0.968, 9.904], [1.823, 4.981, 9.395], [3.118, 6.584, 1.791], [7.557, 8.002, 5.698], [8.143, 9.244, 10.298], [0.271, 2.551, 7.073], [0.576, 8.333, 10.4], [6.656, 3.456, 3.083], [7.384, 5.756, 10.947], [3.417, 1.463, 10.347]], "Zn": [[8.591, 3.925, 8.601], [2.335, 10.148, 1.883], [9.758, 6.723, 8.384], [9.935, 10.906, 1.663], [4.422, 4.39, 10.619], [5.607, 7.353, 8.85], [6.543, 6.679, 2.939], [5.664, 0.399, 4.713], [8.984, 1.824, 4.175], [5.481, 9.993, 7.691], [10.161, 9.565, 7.515], [7.284, 2.218, 6.465]]}}, "run_times": ["r²SCAN response to a field in our DFT code, 4 runs (101 to 103 atoms): 29 to 36 s each on one H100."]}